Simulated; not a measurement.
{"what": "Modifying a surface, as before an etch: added HCl, on hydroxylated rutile SnO₂(110), with 4.7 terminal OH and 4.7 bridging OH per nm²", "coverage": "2 HCl molecules in the cell, which is 1.6 per nm², or 1/3 for each (1×1) cell of the unreconstructed face", "series": "The coverage changes, through 1, 2, 4, 6 and 8 in the cell.", "method": "Plane-wave PAW DFT in our DFT code, with a smooth cutoff centred on 570 eV, a Γ-centred 2×2 mesh, a dipole correction, and Gaussian smearing of 0.02 eV, extrapolated to zero. Slabs and gases were relaxed in r²SCAN+rVV10. RPBE, rev-vdW-DF2 and HSE06 are single points on the r²SCAN+rVV10 structures and lattice, and of those only rev-vdW-DF2 has dispersion. The cell keeps the untreated lattice, so a modified layer can be strained. Energies have no zero-point, thermal or spin–orbit terms, and none is a barrier. Each slab's energy had a search for lower electronic states, spin-polarised ones included (a lighter one in HSE06). Each gas is the lowest of a few shapes, in each functional's own lowest spin, which needn't be the measured ground state.", "starting_surface": "Sn₄₈H₂₄O₁₀₈, over 128.8 Å². The slab was cut from the bulk crystal, with 4 trilayers, of which the lowest 2 are held. Water was split on it, at places that were sought with the learned potential PET-MAD and ranked in r²SCAN+rVV10. Its back has the same ending, which is held too. Binding on this face changes with the number of layers. On the bare slab, split water is bound about 0.1 eV (6%) more weakly than with five or six.", "search": "Basin hopping with short anneals, on the learned potentials PET-MAD-XS and PET-MAD-S (1.6), which have no spin, tried 4,712 structures, with the added atoms on the surface, in its bonds and beneath it. The lowest structures with other added elements were also tried here, first on a learned potential. The surface's own atoms could move, but none was added or lost. A structure didn't count if a molecule had come off (but for a hydride that hydrogen bonds hold), if two like added atoms had bonded, if one lay among the held atoms, or if it stood over 6 Å above the starting top. DFT calculated 16 of them and relaxed 12, with PET-MAD-S choosing the optimiser's steps. The lowest in this cell needn't be the real surface's form, nor one that it can reach.", "known_errors": "This surface's values haven't been checked against measurements. On elemental metals, r²SCAN+rVV10 overbound 14 measured adatoms by a mean 12% of their bonds (0.41 eV), and RPBE erred by 5%. Against nine measured enthalpies of reactions among main-group gases, the bare electronic energies were off by a mean 2% (0.16 eV) in r²SCAN+rVV10, 8% in RPBE, 5% in rev-vdW-DF2 and 2% in HSE06. Against four of tungsten's fluorides, which also lack spin–orbit coupling, r²SCAN+rVV10 overbound by a mean 7% (0.9 eV). Removal energies haven't been checked against measurements, and aren't etch rates. They can jump by several eV between coverages, with how well the hole heals. Of about 1,600 whose remaining atoms another calculation also reached, a fifth were over 10% lower with the rest in its lowest known form. RPBE's removal energies can be far below the others'. In one test each on Si, TiN and HfO₂, relaxing the slabs in RPBE at its own volume raised them by 1, 5 and 19% (up to 0.65 eV), which closed under a fifth of that difference. A second search, twice as hard and from another seed, ended over 0.05 eV a cell above or below the first in 3 of 78 plain overlayers, and in 33 of 76 rebuilt layers. Those 33 differed by a median 3% of the mean reaction energy (0.04 eV), and four by over 10%. On the same structures and one k-point, VASP differed from our DFT code by a mean 0.7% in both 173 reaction energies (0.01 eV) and 100 removal energies (0.03 eV).", "lowest_structure_in_r²SCAN+rVV10": "The added atoms lie on the surface, and break none of its back bonds. Still whole: 0 of the 2 HCl. Formed, and still on the surface: 4 H₂O (2 bonded to an atom of the surface).", "reaction_energies_eV (negative is downhill)": [{"reaction": "HCl(g) → HCl(surface, split or whole)", "mean_from_the_starting_surface": {"r²SCAN+rVV10": -1.17, "RPBE": -0.7, "rev-vdW-DF2": -1.07, "HSE06": -1.0}, "methods_on_its_sign": "they agree", "mean_from_1_to_2_in_the_cell": {"r²SCAN+rVV10": -1.29, "RPBE": -0.79, "rev-vdW-DF2": -1.19, "HSE06": -1.09}}], "taking_off_an_atom": {"about": "The energy to take one atom of the surface into the gas, alone or with ligands from within 5 Å. PET-MAD-S ranked up to 12 unlike atoms that have enough within that reach, mostly with only their own and the nearest others, and DFT relaxed what the easiest of those left behind. That had no further search, so each value is an upper bound on its reaction's energy in this cell. A lone atom was taken from a modified site. Bonds and moves are net changes, since a like atom can drop into the hole. Only these products were tried.", "from_this_surface": [{"leaves_as": "H₂O(g)", "its_unpaired_electrons_in_r²SCAN+rVV10": 0, "energy_eV": {"r²SCAN+rVV10": 0.96, "RPBE": 0.48, "rev-vdW-DF2": 0.89, "HSE06": 0.73}, "methods_on_the_sign": "they agree", "its_ligands": "It had 2 of its 2 ligands already.", "atoms_tried": 10, "largest_move_of_the_rest_Å": 0.98}]}, "the_modified_layer": {"about": "All in r²SCAN+rVV10, as means over each group. For the surface's own atoms, two numbers are the values before and after the modification. Bonds are judged by distance. A back bond joins two of the starting surface's atoms, other than H and terminal groups, and counts as broken once it's 25% longer or another atom has gone into it. ICOHP (more negative for a stronger covalent bond, and not a bond energy) and the bond order ICOBI come from our DFT code's own, still provisional projection, and compare only between bonds of the same elements. Bader's charges are left out where their basins are in doubt. Löwdin's depend on the projection, and show only trends.", "added_atoms": [{"atoms": "2 Cl, bonded to 1 Sn", "height_over_those_Å": 2.44, "Bader_charge_e": -0.65, "Löwdin_charge_e": -0.4, "Cl–Sn": {"length_Å": 2.454, "ICOHP_eV": -4.42, "ICOBI": 0.58}}, {"atoms": "2 H, bonded to 1 O", "height_over_those_Å": 0.55, "Bader_charge_e": 0.66, "Löwdin_charge_e": 0.39, "H–O": {"length_Å": 1.05, "ICOHP_eV": -7.93, "ICOBI": 0.59}}], "lowest_and_highest_added_atom_over_the_starting_top_Å": [0.05, 0.22], "mean_distance_to_the_nearest_like_added_atom_Å": {"H": 6.71, "Cl": 6.71}, "the_surface's_atoms": [{"atoms": "2 O, bonded to 1 H of the added atoms", "rise_Å": 0.11, "Bader_charge_e": [-1.24, -1.26], "change_of_Löwdin_charge_e": 0.14}, {"atoms": "2 Sn, bonded to 1 Cl of the added atoms", "rise_Å": 0.01, "Bader_charge_e": [2.6, 2.54], "change_of_Löwdin_charge_e": -0.1, "back_bonds_an_atom": {"before": 5.0, "kept": 5.0}, "kept_back_bonds": {"to": "O", "length_Å": [2.078, 2.063], "ICOHP_eV": [-4.54, -4.64], "ICOBI": [0.476, 0.492]}}], "broken_back_bonds_in_the_cell": 0, "held_by_hydrogen_bonds_alone": {"H₂O": 2}}, "levels_eV": {"about": "The edges are the highest filled and lowest empty levels on the mesh, from the vacuum over the top face. The whole slab's are often states of its untreated back, so the upper half's take only levels with a third or more of their weight above about the starting slab's middle, and can jump by 1 eV or more as a level crosses that share. They are a thin slab's, which may be surface states, and aren't the bulk's ionisation energy or electron affinity.", "edges": {"r²SCAN+rVV10": {"before": {"whole_slab": [-7.49, -5.21], "upper_half": [-7.49, -5.21]}, "after": {"whole_slab": [-7.51, -5.34], "upper_half": [-7.51, -5.34]}}, "HSE06": {"before": {"whole_slab": [-8.39, -5.0], "upper_half": [-8.39, -5.0]}, "after": {"whole_slab": [-8.39, -5.13], "upper_half": [-8.39, -5.13]}}}, "rise_of_the_vacuum_level_over_the_held_atoms'_potential": {"r²SCAN+rVV10": 0.13, "RPBE": 0.13, "rev-vdW-DF2": 0.12, "HSE06": 0.13}}, "other_structures": {"others_that_r²SCAN+rVV10_relaxed_to_within_0.01_to_0.2_eV_a_cell": 5, "some_with_other_sites_or_bonds (which needn't be the next lowest)": [{"r²SCAN+rVV10_energy_above_this_one_eV_a_cell": 0.25, "added_atoms": "2 H bonded to 1 O; 1 Cl bonded to 1 Sn; 1 Cl held by hydrogen bonds alone. Broken bonds of the surface's own: 0."}, {"r²SCAN+rVV10_energy_above_this_one_eV_a_cell": 1.45, "added_atoms": "2 Cl bonded to 2 Sn; 2 H bonded to 1 O. Broken bonds of the surface's own: 4."}]}, "structure": {"about": "Relaxed in r²SCAN+rVV10, in Cartesian Å, and without its 126 deepest atoms.", "cell": [[11.709, 0.0, 0.0], [4.018, 10.997, 0.0], [0.0, 0.0, 34.0]], "added": ["H 10.24 2.32 17.12", "H 6.40 7.82 17.12", "Cl 8.45 10.36 16.96", "Cl 12.29 4.86 16.96"], "others": ["O 11.33 1.62 17.77", "O 7.49 7.13 17.77", "H 12.08 2.23 17.77", "H 8.24 7.74 17.75", "H 11.53 0.92 17.10", "H 7.69 6.42 17.09", "H 6.65 0.77 17.01", "H 2.79 6.27 17.01", "H 4.78 7.81 16.76", "H 8.62 2.30 16.75", "O 9.47 2.78 16.57", "O 5.63 8.28 16.57", "O 7.04 1.47 16.47", "O 3.19 6.97 16.47", "H 10.95 6.68 16.39", "H 3.09 1.18 16.39", "H 5.82 2.88 16.26", "H 13.68 8.38 16.26", "O 10.50 7.33 15.82", "O 2.63 1.83 15.82", "O 5.29 3.58 15.81", "O 13.15 9.08 15.81", "O 7.87 5.49 15.75", "O 4.02 10.99 15.75", "O 7.97 8.13 14.62", "O 11.82 2.63 14.62", "O 10.62 9.96 14.61", "O 2.76 4.46 14.61", "O 5.34 6.28 14.53", "O 9.18 0.78 14.53", "Sn 8.55 10.10 14.52", "Sn 12.39 4.60 14.52", "Sn 3.29 6.47 14.50", "Sn 7.14 0.97 14.50", "Sn 5.91 8.28 14.49", "Sn 9.76 2.78 14.49", "Sn 6.57 4.64 14.48", "Sn 14.43 10.14 14.48", "Sn 1.25 0.91 14.48", "Sn 9.12 6.41 14.48", "O 6.49 10.25 14.43", "O 10.34 4.75 14.43", "Sn 11.78 8.28 14.43", "Sn 3.92 2.78 14.43", "O 5.06 1.09 14.38", "O 12.93 6.59 14.37", "O 7.72 2.95 14.33", "O 3.87 8.45 14.33", "O 10.40 7.41 13.19", "O 2.53 1.91 13.19", "O 5.20 3.76 13.18", "O 13.07 9.25 13.18", "O 7.81 5.59 13.12", "O 11.66 0.09 13.12"]}, "run_times": ["r²SCAN+rVV10 relaxation of the starting surface in our DFT code, with other functionals' single points (180 atoms): 3,320 s on 16 vCPUs (Intel Xeon).", "r²SCAN+rVV10 relaxations of a gas in our DFT code, with other functionals' single points, 2 runs (2 to 3 atoms): 291 to 800 s each on 8 vCPUs (AMD EPYC).", "relaxations with the treatment undone, on the learned potential PET-MAD-S (1.6): 53 s on 16 vCPUs (Intel Xeon).", "HSE06 single points in our DFT code, from r²SCAN+rVV10's states, 2 runs (180 to 181 atoms): 2,795 to 3,488 s each on 32 vCPUs (AMD EPYC 9755, Intel Xeon).", "basin hopping on the learned potentials PET-MAD-XS and PET-MAD-S (1.6), 2 runs (184 atoms): 3,366 to 3,970 s each on 16 vCPUs (AMD EPYC, Intel Xeon).", "r²SCAN+rVV10 relaxations of a coverage's candidates in our DFT code, with other functionals' single points (184 atoms): 5,283 s on 16 vCPUs (Intel Xeon).", "relaxations with a learned potential, and not DFT (184 atoms): 2 s on one shared H100.", "r²SCAN+rVV10 relaxations of the surfaces that products leave behind, in our DFT code, with other functionals' single points (181 atoms): 1,469 s on 16 vCPUs (Intel Xeon)."]}